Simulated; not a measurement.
{"material": "amorphous Ta₅₈Bi₂₅Zn₉Al₈ oxide", "nominal_atomic_percent": {"Al": 2.64, "Bi": 8.24, "O": 67.05, "Ta": 19.11, "Zn": 2.97}, "how_its_cells_were_made": "The learned potential PET-MAD-S 1.6 cooled 6 melts of about 100 atoms (starting temperature 4100 to 4400 K) at 90 to 98 K/ps, with its pressure corrected to DFT's, to 45% of their starting temperature, and then to 300 K in a few ps. VASP, in r²SCAN+rVV10 without spin, then relaxed each glass's atoms and volume at 0 K. Springs kept the hot anions from pairing. So fast a quench leaves more disorder than a real glass has, and the composition may really crystallise or unmix.", "cell": "Number 2 of 6. One cell's values scatter about the glass's.", "atoms_in_the_cell": {"Al": 2, "Bi": 9, "O": 67, "Ta": 19, "Zn": 3}, "structure": {"method": "A learned potential's quench, last relaxed in r²SCAN+rVV10 by our DFT code.", "cubic_cell_side_angstrom": 11.218, "positions_angstrom": {"Al": [[5.58, 6.32, 8.06], [10.26, 6.97, 4.48]], "Bi": [[10.9, 3.83, 3.15], [3.8, 5.19, 0.27], [5.34, 1.07, 6.08], [0.57, 10.44, 5.81], [1.79, 6.44, 7.92], [7.55, 9.16, 9.03], [9.65, 7.43, 0.97], [3.21, 0.79, 2.84], [7.19, 7.33, 4.39]], "O": [[0.96, 2.46, 2.12], [7.48, 9.37, 3.87], [4.72, 10.86, 4.32], [5.24, 4.57, 1.65], [1.15, 0.93, 7.1], [0.78, 3.04, 10.72], [7.88, 1.67, 8.49], [3.12, 7.36, 4.36], [10.66, 8.4, 5.41], [9.45, 3.72, 10.22], [6.56, 4.03, 10.07], [7.22, 0.62, 4.58], [9.41, 1.76, 3.34], [7.71, 5.65, 0.57], [0.7, 7.89, 2.63], [8.88, 3.81, 1.84], [9.84, 3.38, 5.67], [1.15, 2.68, 4.91], [5.0, 6.83, 11.08], [7.01, 6.64, 9.12], [11.05, 9.6, 7.59], [9.98, 0.74, 5.98], [2.45, 4.61, 3.37], [9.04, 7.18, 3.25], [7.39, 2.89, 5.9], [2.94, 2.56, 9.23], [3.51, 4.69, 6.08], [2.82, 6.6, 1.53], [1.4, 3.77, 7.43], [9.79, 6.16, 10.32], [4.87, 0.2, 1.66], [5.45, 9.06, 2.31], [4.29, 2.48, 4.0], [5.26, 1.03, 10.24], [7.46, 4.93, 4.06], [6.75, 2.7, 2.3], [2.67, 0.95, 0.44], [6.39, 5.61, 6.62], [2.35, 9.97, 3.15], [7.79, 8.41, 0.29], [9.49, 8.37, 9.12], [2.25, 8.35, 8.67], [1.36, 5.63, 9.85], [9.04, 10.89, 9.62], [10.0, 1.53, 0.54], [0.5, 11.0, 1.63], [0.1, 5.18, 1.26], [2.75, 9.66, 6.27], [0.36, 5.87, 4.2], [5.38, 2.75, 7.94], [0.28, 0.52, 9.99], [5.43, 9.47, 10.86], [8.47, 4.69, 7.99], [7.64, 0.11, 1.92], [10.39, 2.29, 8.31], [4.27, 5.2, 8.61], [9.11, 6.31, 5.75], [6.46, 6.73, 2.41], [3.24, 10.72, 9.3], [2.88, 9.5, 0.51], [10.93, 6.54, 7.67], [3.4, 2.15, 6.41], [5.14, 10.62, 7.4], [8.06, 8.53, 6.97], [0.03, 8.84, 0.15], [4.83, 7.89, 7.78], [7.76, 1.83, 10.96]], "Ta": [[1.34, 9.34, 1.52], [8.71, 1.71, 5.07], [6.38, 10.62, 3.13], [9.88, 8.03, 7.21], [8.11, 5.22, 9.89], [9.48, 1.47, 9.78], [7.97, 4.71, 6.2], [2.95, 3.45, 4.83], [11.17, 4.72, 10.69], [7.04, 4.69, 2.19], [8.29, 1.9, 1.61], [6.06, 7.95, 0.91], [3.69, 9.39, 7.89], [2.01, 6.49, 3.22], [6.43, 2.25, 9.47], [4.19, 10.85, 11.06], [3.58, 3.53, 7.84], [0.18, 2.56, 6.74], [0.81, 1.42, 0.58]], "Zn": [[10.86, 9.8, 9.67], [3.53, 9.22, 4.48], [1.91, 0.95, 8.92]]}}, "density": {"method": "The volume that VASP's r²SCAN+rVV10 gave after the learned potential's quench.", "known_error": "It was 4% from the measured density (root mean square) in 45 oxide glasses and dense films.", "g_per_cm3": 7.81}, "thermal_conductivity": {"method": "Calculated by the harmonic theory of Allen and Feldman, in r²SCAN+rVV10 without spin, by our plane-wave PAW DFT code. That relaxed the cell's atoms again at its volume, to 0.003 eV/Å, and found its force constants by perturbation theory, at 500 eV and Γ. They were interpolated to 4×4×4 wavevectors, with the long-ranged forces of the Born charges. A mode's diffusivity sums its couplings to the others by the heat flux, and we gave that sum's delta function a Gaussian's standard deviation of 1 meV, which is four spacings of the lower half of the modes. The modes have Bose–Einstein statistics, and the structure is frozen at every temperature. Anharmonicity, the long free paths of sound waves, any electrons' heat and a film's interfaces are left out.", "known_error": "It usually reads low, and it failed its check on films. For about 55 bulk oxide glasses at room temperature, it gave a median 0.8 of the measured value, and 0.65 to 1.1 for eight in ten. About a quarter of those were measured as diffusivities, which we multiplied by our own heat capacities. For 19 oxide and nitride films the median was 0.8 too, but that range was 0.5 to 1.6, and it predicted the changes between one laboratory's films no better than assuming none. In–Zn and In–Ga–Zn oxides read 0.45 to 0.75, and no oxide of Hf or Zr could be checked. Other temperatures are nearly unchecked, and the cold values can be much lower still, as Si₃N₄'s was at 100 K.", "at_300_k_w_per_m_k": 0.646, "along_x_y_and_z_at_300_k_w_per_m_k": [0.628, 0.688, 0.623], "by_temperature_w_per_m_k": {"100 K": 0.328, "150 K": 0.445, "200 K": 0.533, "250 K": 0.598, "300 K": 0.646, "400 K": 0.708, "500 K": 0.744, "600 K": 0.766}}, "dielectric_response": {"method": "Perturbation theory in r²SCAN+rVV10 by our DFT code, on a shifted 2×2×2 mesh, with the ions' part from the harmonic modes at Γ. One soft mode can dominate that part in a cell.", "known_error": "These weren't themselves checked against measurements. In 356 oxide cells both constants were a median 2% above those of a method in VASP, whose static constant erred by about 25% against measured oxides. That one was 1.6 to 1.8 times too high for five of nine films with much La or Zr, and only 0.4 to 0.6 of the four highest measured constants, those of Nb₂O₅, SrTa₂O₆, LaLuO₃ and a bismuth borate.", "electronic_dielectric_constant": 4.5, "static_dielectric_constant": 24.4, "mean_born_charges_e": {"Al": 3.3, "Bi": 4.31, "O": -2.49, "Ta": 6.01, "Zn": 2.32}}, "run_times": ["r²SCAN+rVV10 relaxation, perturbation theory with a field and Allen–Feldman sums in our DFT code (100 atoms): 751 s on 16 vCPUs (AMD EPYC)."]}